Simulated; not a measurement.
{"formula": "C8H12MgN2O8", "space_group": "P2_1/c", "property": "band gap under pressure", "method": {"name": "r²SCAN+rVV10, from cells of slightly less and more volume with the shape and atoms relaxed, at 0 K", "program": "dft", "known_error": "In our tests of r²SCAN on nine mostly stiff crystals without moments, the gap's dE/d ln V was on average 1.0 eV from the measured one and its dE/dP 7 meV per GPa, though a soft crystal's error per GPa can be many times that."}, "notes": ["The remaining notes are on the crystal's structure and ground state.", "The gap in r²SCAN+rVV10 is typically 20 to 30% too narrow, by our tests."], "caution": "Some of these results are doubtful; see the notes after them.", "structure": {"cell": {"a": 7.603, "b": 9.385, "c": 7.37, "beta": 108.71}, "sites": [["N", "4e", 0.3596, 0.079, 0.5377], ["H", "4e", 0.1446, 0.0865, 0.6534], ["H", "4e", 0.2223, 0.609, 0.9199], ["H", "4e", 0.2561, 0.2508, 0.6514], ["H", "4e", 0.3466, 0.5874, 0.549], ["H", "4e", 0.3374, 0.6137, 0.1705], ["H", "4e", 0.3569, 0.079, 0.039], ["Mg", "2a", 0, 0, 0], ["C", "4e", 0.0521, 0.1892, 0.3808], ["C", "4e", 0.2052, 0.155, 0.5691], ["C", "4e", 0.348, 0.5754, 0.0339], ["C", "4e", 0.4937, 0.1521, 0.5007], ["O", "4e", 0.0301, 0.6936, 0.6343], ["O", "4e", 0.0161, 0.094, 0.2553], ["O", "4e", 0.2896, 0.4995, 0.5748], ["O", "4e", 0.4948, 0.2146, 0.9954]], "relaxed_in": "r²SCAN+rVV10", "starting_structure": "a measured one from the Crystallography Open Database"}, "values": {"gap_slope_with_pressure_meV_per_GPa": -11.4, "gap_slope_with_log_volume_eV": 0.34, "least_direct_gap_slope_with_log_volume_eV": 0.7, "hydrostatic_bulk_modulus_GPa": 29.5}, "ground_state": {"method": "r²SCAN+rVV10", "program": "dft", "energy_above_hull_meV_per_atom": 128, "band_gap_eV": 4.54, "magnetic_order": "none"}, "notes_on_the_results": {"notes": ["With 2% less and more volume (steps of 0.02 in ln V), and the shape and atoms relaxed, the pressure changes by +0.63 and −0.55 GPa, which is a bulk modulus of 29.5 GPa. Each 1% of volume changes a by 0.32%, b by 0.06% and c by 0.65%, and the angles too.", "The r²SCAN+rVV10 gap changes by −6 meV when squeezed and by +8 meV when stretched, so dE/d ln V is 0.34 eV and dE/dP is −11.4 meV per GPa.", "The least direct gap changes by −13 meV when squeezed and by +15 meV when stretched, so its dE/d ln V is 0.70 eV and its dE/dP is −23.7 meV per GPa.", "A slope of under 1 eV in the volume is within the method's error, so even its sign is unsure."]}, "run_times": {"this_property": ["r²SCAN+rVV10 relaxation in a fixed cell, 9 runs (62 atoms, 90 k-points): from 24 s (3 steps) to 68 s (8 steps) on 16 vCPUs (AMD EPYC), summing to 6.7 min.", "r²SCAN+rVV10 single point with band energies, 3 runs (62 atoms, 20 k-points): from 8 s to 14 s (both of those: bands at 29 k-points) on 16 vCPUs (AMD EPYC), summing to 35 s.", "Together these used 1.9 vCPU-hours."]}}